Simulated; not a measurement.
{"formula": "C18H17BrO2S", "space_group": "P-1", "property": "orbital make-up of the electronic states", "method": {"name": "r²SCAN+rVV10, with Löwdin's projections of the states", "program": "our DFT code", "known_error": "In our tests on 61 crystals, our DFT code and VASP agreed within 0.05 eV on a centre and 1 point on a share nine times in ten, but another choice of orbitals often changes a share by 10 to 60% of itself, and typically moves a centre by 0.1 eV, or by 0.3 for an early metal's d and 0.7 for a metal's p."}, "notes": ["Our DFT code projects the states on free atoms' orbitals, made orthogonal by Löwdin's method, and our own script averages over energy, so counts and shares are approximate.", "A shell's centre is the mean energy of the middle 80% of its filled states, over all its element's atoms, and its marks are the means around their 10% and 90% points. Its count includes its share of the bonds, so a formally empty shell has one too.", "What a shell has below the lowest energy that is counted, as in the 2s bands of N, O and F, is left out, so its count can be short.", "Energies are from the valence-band top, and states are counted down to −12 eV. A shell may have gaps between its marks, so its centre is a mean and needn't be a level. Weight in a distant band can pull a mark far out, and the centre too.", "The shares of the highest filled and the lowest empty state are means over any states that are degenerate with them. Those within 0.3 eV can differ, since a flatter band nearby can outweigh that state.", "The rest of the states lies in shells that aren't named, such as most elements' outer s, or in no orbital, as between the atoms.", "These states are calculated without spin–orbit coupling, which would split Br 4p.", "The remaining notes are on the crystal's structure and ground state.", "In a crystal of molecules, the gap in r²SCAN+rVV10 was typically 35 to 45% narrower than by G₀W₀ in our tests."], "structure": {"cell": {"a": 6.063, "b": 10.932, "c": 12.661, "alpha": 69.9, "beta": 78.35, "gamma": 77.59}, "sites": [["C", "2i", 0.0037, 0.0741, 0.0985], ["C", "2i", 0.0127, 0.7621, 0.3923], ["C", "2i", 0.0316, 0.5953, 0.3102], ["C", "2i", 0.0736, 0.5793, 0.7135], ["C", "2i", 0.0843, 0.2778, 0.9552], ["C", "2i", 0.0831, 0.5052, 0.244], ["C", "2i", 0.1137, 0.6902, 0.7439], ["C", "2i", 0.1305, 0.6982, 0.3142], ["C", "2i", 0.1485, 0.6751, 0.0354], ["C", "2i", 0.1585, 0.15, 0.0215], ["C", "2i", 0.1607, 0.442, 0.613], ["C", "2i", 0.1883, 0.2708, 0.5342], ["C", "2i", 0.2288, 0.8763, 0.8888], ["C", "2i", 0.2741, 0.3787, 0.5358], ["C", "2i", 0.3046, 0.7503, 0.9585], ["C", "2i", 0.313, 0.194, 0.4564], ["C", "2i", 0.3515, 0.7311, 0.2429], ["C", "2i", 0.3901, 0.9564, 0.7993], ["H", "2i", 0.0241, 0.2852, 0.1932], ["H", "2i", 0.0625, 0.9752, 0.1509], ["H", "2i", 0.1268, 0.7768, 0.6684], ["H", "2i", 0.2054, 0.3388, 0.8978], ["H", "2i", 0.2037, 0.1882, 0.4001], ["H", "2i", 0.2729, 0.6631, 0.7803], ["H", "2i", 0.339, 0.1102, 0.0131], ["H", "2i", 0.3262, 0.8183, 0.1685], ["H", "2i", 0.3498, 0.9717, 0.7147], ["H", "2i", 0.3747, 0.0924, 0.5051], ["H", "2i", 0.3752, 0.0545, 0.8071], ["H", "2i", 0.4253, 0.4094, 0.4789], ["H", "2i", 0.441, 0.6496, 0.212], ["H", "2i", 0.4596, 0.752, 0.2918], ["H", "2i", 0.4589, 0.2391, 0.4047], ["H", "2i", 0.4845, 0.7093, 0.9528], ["H", "2i", 0.4331, 0.0915, 0.1972], ["O", "2i", 0.2225, 0.5488, 0.6265], ["O", "2i", 0.5014, 0.5065, 0.1214], ["S", "2i", 0.2569, 0.5083, 0.1141], ["Br", "2i", 0.1345, 0.9045, 0.4023]], "relaxed_in": "r²SCAN+rVV10", "starting_structure": "a measured one from the Crystallography Open Database"}, "values": {"filled_shells": {"C 2p": {"electrons_per_atom": 2.8, "centre_eV": -4.69, "lower_mark_eV": -8.8, "upper_mark_eV": -1.0}, "H 1s": {"electrons_per_atom": 0.7, "centre_eV": -5.13, "lower_mark_eV": -9.0, "upper_mark_eV": -3.0}, "O 2p": {"electrons_per_atom": 4.5, "centre_eV": -4.05, "lower_mark_eV": -8.4, "upper_mark_eV": -0.6}, "S 3p": {"electrons_per_atom": 2.7, "centre_eV": -4.86, "lower_mark_eV": -8.4, "upper_mark_eV": -0.6}, "Br 4p": {"electrons_per_atom": 5.0, "centre_eV": -2.45, "lower_mark_eV": -5.5, "upper_mark_eV": -0.9}}, "shares_within_0.3_eV_of_the_valence_band_top_percent": {"C 2p": 58, "O 2p": 20, "S 3p": 9, "H 1s": 4, "Br 4p": 4, "the rest": 6}, "shares_within_0.3_eV_of_the_conduction_band_bottom_percent": {"C 2p": 80, "H 1s": 6, "O 2p": 3, "S 3p": 2, "the rest": 8}, "shares_of_the_highest_filled_state_percent": {"C 2p": 66, "O 2p": 17, "S 3p": 7, "H 1s": 5, "Br 4p": 1, "the rest": 4}, "shares_of_the_lowest_empty_state_percent": {"C 2p": 82, "H 1s": 7, "O 2p": 4, "S 3p": 1, "the rest": 6}}, "ground_state": {"method": "r²SCAN+rVV10", "program": "our DFT code", "energy_above_hull_meV_per_atom": 193, "magnetic_order": "none"}, "run_times": {"this_property": ["Our DFT code, r²SCAN+rVV10 single point with density of states (78 atoms, 45 k-points, 300-point k-mesh for the density of states): 3.5 min on 16 vCPUs (AMD EPYC)."]}}